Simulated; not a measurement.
{"formula": "AgMgVO4", "space_group": "Pnma", "property": "point defect", "of": {"defect": "N on O's site", "site": ["O", "8d", 0.1144, 0.5516, 0.6833]}, "method": {"name": "HSE06 supercell at one k-point, with the atoms held where r²SCAN left them after a search in PBEsol, and corrected for its size", "program": "VASP 6.6.1, with our DFT code for the band gap and the permittivities, and pydefect 0.10.1 for the correction", "known_error": "Only two deep acceptors' levels were checked, which were 0.06 and 0.13 eV deeper than measured."}, "notes": ["Charges from +1 to −1 were calculated, in a supercell of 112 atoms whose images lie 11.6 Å apart. There, at one mean-value k-point, away from Γ, VASP relaxed twelve defect structures with PBEsol, and then, with r²SCAN, the best at each charge that the defect held. A relaxation stops, often at its first step in the second functional, once it is predicted to gain under 4 meV more in the first or 8 meV in the second, and that gain is counted. One that runs out of steps may have up to 50 meV left. The size correction (after Kumagai and Oba) uses a static permittivity of 13 to 30 by axis. Of three sites it is on the one that is lowest at a charge of −1, by 0.16 and 0.16 eV in PBEsol. Its other charges were started only there, and on another site its levels may differ.", "Each charge's spin was chosen at a k-point that splits degenerate levels, and in PBEsol unless another came close there, so a higher one may be the true one. Only the nearest neighbours are listed, so longer bonds may be left out.", "In such a compound of V, HSE06's gap may be too wide as well as too narrow, and the levels' depths err with it.", "The remaining notes are on the crystal's structure and ground state.", "r²SCAN puts Cu's and Ag's filled d levels too high, so such a compound's gap is typically 0.8 to 1.5 eV too narrow, and can close."], "caution": "Some of these results are doubtful; see the notes after them.", "structure": {"cell": {"a": 9.408, "b": 6.705, "c": 5.315}, "sites": [["Ag", "4c", 0.1507, 0.25, 0.4973], ["Mg", "4a", 0, 0, 0], ["V", "4c", 0.3218, 0.25, 0.023], ["O", "4c", 0.1348, 0.25, 0.0584], ["O", "4c", 0.3841, 0.25, 0.7141], ["O", "8d", 0.1144, 0.5516, 0.6833]], "relaxed_in": "r²SCAN", "starting_structure": "a calculated one from the Materials Project"}, "values": {"host_band_gap_eV": 3.82, "stable_charges": [1, 0, -1], "transition_levels": [{"charges": "+1/0", "above_valence_band_eV": 0.61, "below_conduction_band_eV": 3.21}, {"charges": "0/-1", "above_valence_band_eV": 1.14, "below_conduction_band_eV": 2.68}]}, "ground_state": {"method": "r²SCAN", "program": "our DFT code", "energy_above_hull_meV_per_atom": 11, "magnetic_order": "none"}, "notes_on_the_results": {"notes": ["VASP then ran HSE06 on four of the defect's structures and on the perfect cell, with the atoms held. Those are the states that were stable in r²SCAN or might become so, and the hybrid hasn't tested any other charge. The valence-band top is the perfect cell's highest level, moved by r²SCAN's step from its k-point to the true top, and the gap of 3.8 eV is HSE06's by our DFT code.", "As the Fermi level rises through the gap, the defect's charge goes from +1 to 0, then −1. (+1/0) lies 0.61 eV above the valence-band top and 3.21 eV below the conduction-band bottom. (0/−1) lies 1.14 eV above the valence-band top and 2.68 eV below the conduction-band bottom.", "Counting from the valence-band top, the study from r²SCAN's energies, in the same gap, has (+1/0) at 0.94 eV; (0/−1) at 1.41 eV.", "At a charge of −1, it has 1 V at 1.68 Å and 1 Mg at 2.06 Å, where O had 1 V at 1.69 Å and 1 Mg at 2.03 Å. At a charge of 0, with one unpaired electron and 59% of the atoms' spin on one N and one Ag, it has 1 V at 1.74 Å and 1 Mg at 2.10 Å, where O had 1 V at 1.69 Å and 1 Mg at 2.03 Å, and lies 0.3 Å off the site. At a charge of +1, with two unpaired electrons and 50% of the atoms' spin on one N and one Ag, it has 1 V at 1.79 Å, 1 Ag at 2.10 Å and 1 Mg at 2.14 Å, where O had 1 V at 1.69 Å, 1 Mg at 2.03 Å and 1 Ag at 2.28 Å, and lies 0.3 Å off the site.", "At a charge of +1, HSE06 leaves a force of 1.3 eV/Å, net of any in the perfect cell, on an atom, so that state might gain up to some tenths of an eV by relaxing."]}, "run_times": {"this_property": ["Our DFT code, r²SCAN single point (28 atoms, 36 k-points): 16 s on 4 vCPUs (AMD EPYC).", "Our DFT code, HSE06 single point with band energies (28 atoms, 32 k-points, bands at 3 k-points): 2.3 min on 16 vCPUs (AMD EPYC).", "Our DFT code, r²SCAN single point with band energies (28 atoms, 64 k-points, bands at 4 k-points): 22 s on 4 vCPUs (AMD EPYC).", "Our DFT code, r²SCAN DFPT Γ-point phonons, permittivity and Born charges with their ground state (28 atoms, 48 k-points, further k-points of its own for the field's response): 2.2 min on 16 vCPUs (AMD EPYC).", "pydefect, finite-size charge corrections, 20 runs: 2 to 6 s each on 4 vCPUs (AMD EPYC), summing to 61 s.", "Its runs, timed or not, include those on the perfect crystal, and the semilocal search for the defect's structures."]}}